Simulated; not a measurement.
{"series": "CHCCCHCHO* + O* → CHCCCHCO* + OH*, on the clean faces of conductors", "what_changes": "the face", "about": "These values are gathered from the members' own records, and the series may have further members that aren't given here. A pair of members is compared in the methods that have both. The methods disagree on it if two put it in opposite orders, each by more than any stated margin, and it's otherwise too close to tell if one is within that margin. Signs are counted likewise. A percentage is null where the mean size is within the margin. Agreement between methods doesn't show that they're right.", "quantities": [{"quantity": "the reaction's energy, in eV", "methods_and_checks": ["Plane-wave PAW DFT. rev-vdW-DF2 made the structures and vibrations, from starts that learned potentials proposed, and r²SCAN+rVV10, optB88-vdW and RPBE are single points on those structures. optB88-vdW is close kin to rev-vdW-DF2, so their agreement shows little, and RPBE has no dispersion, so it binds large fragments too weakly. A star marks what is adsorbed. Each fragment is alone in its cell on a clean face, where a film that grows is crowded and rough. Energies are electronic, with no zero-point energy unless they say so. Against 9 binding energies of H, O and small molecules on Ru, Rh and Ir, derived from measurements, the mean absolute error was 0.33 eV (29% of the mean size) in rev-vdW-DF2, 0.49 (43%) in r²SCAN+rVV10, 0.33 (29%) in optB88-vdW and 0.29 (25%) in RPBE. In rev-vdW-DF2, all of them were too strong. RPBE's error is mostly that of NH₃ and two alkanes, which it binds too weakly or not at all. In rev-vdW-DF2, 7 differences between them of over 0.2 eV (0.61 on average) were 25% off, and 100% had the right sign. So rev-vdW-DF2 missed our pass mark (0.2 eV and 25%, with differences under 50% off and 85% right in sign). Trends between faces are barely tested. No measured case had a halogen, a precursor or a large ligand, or was on Mo or a compound."], "members": [{"member": "Ir(100)", "rev-vdW-DF2": -0.33, "r²SCAN+rVV10": -0.34, "optB88-vdW": -0.31, "RPBE": -0.47}, {"member": "Rh(100)", "rev-vdW-DF2": -0.44, "r²SCAN+rVV10": -0.48, "optB88-vdW": -0.38, "RPBE": -0.44}], "agreement": {"margin": 0.05, "all methods but RPBE": {"on_each_member's_sign": {"agree": 2, "disagree": 0}, "on_each_pair's_order": {"agree": 1, "disagree": 0}}, "all methods": {"on_each_member's_sign": {"agree": 2, "disagree": 0}, "on_each_pair's_order": {"agree": 0, "disagree": 0, "too_close_to_tell": 1}}, "r²SCAN+rVV10 against rev-vdW-DF2": {"on_each_member's_sign": {"agree": 2, "disagree": 0}, "on_each_pair's_order": {"agree": 1, "disagree": 0}, "mean_difference": -0.025, "mean_absolute_difference_as_percent_of_the_mean_size": 6.5, "mean_absolute_difference_in_changes_between_members_as_percent_of_their_mean_size": 27.3}, "optB88-vdW against rev-vdW-DF2": {"on_each_member's_sign": {"agree": 2, "disagree": 0}, "on_each_pair's_order": {"agree": 1, "disagree": 0}, "mean_difference": 0.04, "mean_absolute_difference_as_percent_of_the_mean_size": 10.4, "mean_absolute_difference_in_changes_between_members_as_percent_of_their_mean_size": 36.4}, "RPBE against rev-vdW-DF2": {"on_each_member's_sign": {"agree": 2, "disagree": 0}, "on_each_pair's_order": {"agree": 0, "disagree": 0, "too_close_to_tell": 1}, "mean_difference": -0.07, "mean_absolute_difference_as_percent_of_the_mean_size": 18.2, "mean_absolute_difference_in_changes_between_members_as_percent_of_their_mean_size": 127.3}}}, {"quantity": "the barrier, as the rise from the reactants to the highest of them, the top and the products, in eV", "methods_and_checks": ["Plane-wave PAW DFT. rev-vdW-DF2 made the structures and vibrations, from starts that learned potentials proposed, and r²SCAN+rVV10, optB88-vdW and RPBE are single points on those structures. optB88-vdW is close kin to rev-vdW-DF2, so their agreement shows little, and RPBE has no dispersion, so it binds large fragments too weakly. A star marks what is adsorbed. Each fragment is alone in its cell on a clean face, where a film that grows is crowded and rough. Energies are electronic, with no zero-point energy unless they say so. Against 15 barriers of small molecules on Ru, Rh, Ir and NiAl, derived from measurements (three are those of functionals that match molecular beams, one of them RPBE), the mean absolute error was 0.41 eV (46% of the mean size) in rev-vdW-DF2, 0.50 (55%) in r²SCAN+rVV10, 0.35 (39%) in optB88-vdW and 0.16 (18%) in RPBE. On average rev-vdW-DF2 put the 7 from the gas 0.56 eV (77%) too low, the 5 splittings on the surface 0.29 eV (31%) too low and the 3 recombinations 0.28 eV (22%) too high. In rev-vdW-DF2, 29 differences between them of over 0.2 eV (0.87 on average) were 58% off, and 86% had the right sign. So rev-vdW-DF2 missed our pass mark (0.2 eV and 25%, with differences under 50% off and 85% right in sign). RPBE met it. Trends between faces are barely tested. No measured case had a halogen, a precursor or a large ligand, or was on Mo or a silicide."], "members": [{"member": "Ir(100)", "note": "The minimum just after the top lies 0.24 eV below the products apart, so the way back from there is that much higher.", "rev-vdW-DF2": 1.1, "r²SCAN+rVV10": 1.13, "optB88-vdW": 1.18, "RPBE": 1.22}, {"member": "Rh(100)", "rev-vdW-DF2": 1.22, "r²SCAN+rVV10": 1.34, "optB88-vdW": 1.28, "RPBE": 1.28}], "agreement": {"margin": 0.05, "all methods but RPBE": {"on_each_member's_sign": {"agree": 2, "disagree": 0}, "on_each_pair's_order": {"agree": 1, "disagree": 0}}, "all methods": {"on_each_member's_sign": {"agree": 2, "disagree": 0}, "on_each_pair's_order": {"agree": 1, "disagree": 0}}, "r²SCAN+rVV10 against rev-vdW-DF2": {"on_each_member's_sign": {"agree": 2, "disagree": 0}, "on_each_pair's_order": {"agree": 1, "disagree": 0}, "mean_difference": 0.075, "mean_absolute_difference_as_percent_of_the_mean_size": 6.5, "mean_absolute_difference_in_changes_between_members_as_percent_of_their_mean_size": 75.0}, "optB88-vdW against rev-vdW-DF2": {"on_each_member's_sign": {"agree": 2, "disagree": 0}, "on_each_pair's_order": {"agree": 1, "disagree": 0}, "mean_difference": 0.07, "mean_absolute_difference_as_percent_of_the_mean_size": 6.0, "mean_absolute_difference_in_changes_between_members_as_percent_of_their_mean_size": 16.7}, "RPBE against rev-vdW-DF2": {"on_each_member's_sign": {"agree": 2, "disagree": 0}, "on_each_pair's_order": {"agree": 1, "disagree": 0}, "mean_difference": 0.09, "mean_absolute_difference_as_percent_of_the_mean_size": 7.8, "mean_absolute_difference_in_changes_between_members_as_percent_of_their_mean_size": 50.0}}}]}